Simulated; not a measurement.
{"formula": "RbOsO4F", "space_group": "C2/m", "property": "orbital make-up of the electronic states", "method": {"name": "r²SCAN, with Löwdin's projections of the states", "program": "our DFT code", "known_error": "In our tests on 61 crystals, our DFT code and VASP agreed within 0.05 eV on a centre and 1 point on a share nine times in ten, but another choice of orbitals often changes a share by 10 to 60% of itself, and typically moves a centre by 0.1 eV, or by 0.3 for an early metal's d and 0.7 for a metal's p."}, "notes": ["Our DFT code projects the states on free atoms' orbitals, made orthogonal by Löwdin's method, and our own script averages over energy, so counts and shares are approximate.", "A shell's centre is the mean energy of the middle 80% of its filled states, over all its element's atoms, and its marks are the means around their 10% and 90% points. Its count includes its share of the bonds, so a formally empty shell has one too.", "What a shell has below the lowest energy that is counted, as in the 2s bands of N, O and F, is left out, so its count can be short.", "Energies are from the valence-band top, and states are counted down to −12 eV, or −17 for Rb 4p. A shell may have gaps between its marks, so its centre is a mean and needn't be a level. Weight in a distant band can pull a mark far out, and the centre too.", "The shares of the highest filled and the lowest empty state are means over any states that are degenerate with them. Those within 0.3 eV can differ, since a flatter band nearby can outweigh that state.", "The rest of the states lies in shells that aren't named, such as most elements' outer s, or in no orbital, as between the atoms. Most metals' empty p shells aren't projected on, so their neighbours' counts and shares take in part of that weight.", "These states are calculated without spin–orbit coupling, which would split Os 5d and Rb 4p.", "The remaining notes are on the crystal's structure and ground state.", "The gap in r²SCAN is typically 20 to 30% too narrow, by our tests.", "With spin–orbit coupling a gap in r²SCAN is usually too narrow, so it needn't be nearer the real one than the gap without."], "structure": {"cell": {"a": 9.128, "b": 8.813, "c": 7.897, "beta": 95.57}, "sites": [["Rb", "4i", 0.1707, 0, 0.1808], ["Os", "4i", 0.3378, 0, 0.7491], ["O", "4i", 0.237, 0, 0.5548], ["O", "4i", 0.4869, 0, 0.3125], ["O", "8j", 0.1566, 0.3345, 0.136], ["F", "4i", 0.1235, 0, 0.8304]], "relaxed_in": "r²SCAN", "starting_structure": "a calculated one from the Alexandria database"}, "values": {"filled_shells": {"Rb 4p": {"electrons_per_atom": 6.0, "centre_eV": -7.44, "lower_mark_eV": -7.5, "upper_mark_eV": -7.0}, "Os 5d": {"electrons_per_atom": 4.5, "centre_eV": -5.19, "lower_mark_eV": -5.3, "upper_mark_eV": -5.0}, "O 2p": {"electrons_per_atom": 4.6, "centre_eV": -2.19, "lower_mark_eV": -5.2, "upper_mark_eV": -0.3}, "F 2p": {"electrons_per_atom": 5.7, "centre_eV": -0.8, "lower_mark_eV": -3.2, "upper_mark_eV": 0.0}}, "shares_within_0.3_eV_of_the_valence_band_top_percent": {"F 2p": 50, "O 2p": 48, "the rest": 1}, "shares_within_0.3_eV_of_the_conduction_band_bottom_percent": {"O 2p": 55, "Os 5d": 41, "F 2p": 1, "the rest": 3}, "shares_of_the_highest_filled_state_percent": {"F 2p": 52, "O 2p": 47, "the rest": 1}, "shares_of_the_lowest_empty_state_percent": {"O 2p": 55, "Os 5d": 42, "F 2p": 1, "the rest": 3}}, "ground_state": {"method": "r²SCAN", "program": "our DFT code", "energy_above_hull_meV_per_atom": 0, "magnetic_order": "none"}, "notes_on_the_results": {"notes": ["The highest energy at which Rb 4p holds most of the states is −7.31 eV, and the next band begins 1.90 eV above that."]}, "run_times": {"this_property": ["Our DFT code, r²SCAN single point with density of states (14 atoms, 4×4×4 k-mesh, 567-point k-mesh for the density of states): 41 s on 16 vCPUs (Intel Xeon)."]}}